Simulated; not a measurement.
{"formula": "TiGe2O6", "space_group": "C2/c", "property": "point defect", "of": {"defect": "interstitial Ti"}, "method": {"name": "HSE06 supercell at one k-point, with the atoms held where r²SCAN left them after a search in PBEsol, and corrected for its size", "program": "VASP 6.6.1, with our DFT code for the band gap and the permittivities, and pydefect 0.10.1 for the correction"}, "notes": ["Charges from +4 to +2 were calculated, in a supercell of 72 atoms whose images lie 10.0 Å apart. There, at one mean-value k-point, away from Γ, VASP relaxed eight defect structures with PBEsol, and then, with r²SCAN, the best at each charge that the defect held. A relaxation stops, often at its first step in the second functional, once it is predicted to gain under 4 meV more in the first or 8 meV in the second, and that gain is counted. One that runs out of steps may have up to 50 meV left. The size correction (after Kumagai and Oba) uses a static permittivity of 9.3 to 13.0 by axis.", "Each charge's spin was chosen at a k-point that splits degenerate levels, and in PBEsol unless another came close there, so a higher one may be the true one. Only its likeliest places were calculated, so a lower one may have been missed. Only the nearest neighbours are listed, so longer bonds may be left out.", "In such a compound of Ti, HSE06's gap may be too wide as well as too narrow, and the levels' depths err with it.", "The remaining notes are on the crystal's structure and ground state.", "In a wide-gap oxide of Ti, V, Nb, Ta, Mo or W, the gap in r²SCAN is typically 0 to 15% below the measured edge of absorption, by our tests."], "caution": "Some of these results are doubtful; see the notes after them.", "values": {"host_band_gap_eV": 5.13, "stable_charges": null, "transition_levels": [{"charges": "+4/+3", "above_valence_band_eV": 1.77, "below_conduction_band_eV": 3.36}, {"charges": "+3/+2", "above_valence_band_eV": 3.87, "below_conduction_band_eV": 1.26}, {"charges": "+2/+1", "above_valence_band_eV": null, "below_conduction_band_eV": null}, {"charges": "+1/0", "above_valence_band_eV": null, "below_conduction_band_eV": null}]}, "structure": {"cell": {"a": 9.969, "b": 8.89, "c": 5.554, "beta": 109.84}, "sites": [["Ti", "4e", 0, 0.1019, 0.25], ["Ge", "8f", 0.2049, 0.4139, 0.2572], ["O", "8f", 0.1075, 0.0681, 0.6251], ["O", "8f", 0.1346, 0.5232, 0.4444], ["O", "8f", 0.1418, 0.23, 0.2448]], "relaxed_in": "r²SCAN", "starting_structure": "a calculated one from the Materials Project"}, "ground_state": {"method": "r²SCAN", "program": "our DFT code", "energy_above_hull_meV_per_atom": 51, "magnetic_order": "none"}, "notes_on_the_results": {"notes": ["VASP then ran HSE06 on three of the defect's structures and on the perfect cell, with the atoms held. Those are the states that were stable in r²SCAN or might become so, with any other spin that lay lowest in PBEsol but that neither of the two could hold, and the hybrid hasn't tested any other charge. The valence-band top is the perfect cell's highest level, moved by r²SCAN's step from its k-point to the true top, and the gap of 5.1 eV is HSE06's by our DFT code.", "As the Fermi level rises through the gap, the defect's charge seems to go from +4 to +3, then +2, then +1, then 0. (+4/+3) lies 1.77 eV above the valence-band top and 3.36 eV below the conduction-band bottom. (+3/+2) lies 3.87 eV above the valence-band top and 1.26 eV below the conduction-band bottom. (+2/+1) isn't settled: at a charge of +1, its electron might trap itself in so polar a crystal, and no distortion that would trap it was calculated. (+1/0) isn't settled: at a charge of +1, its electron might trap itself in so polar a crystal, and no distortion that would trap it was calculated. It isn't known whether the defect can turn negative.", "Counting from the valence-band top, the study from r²SCAN's energies, in the same gap, has (+4/+3) at 2.09 eV; (+3/+2) at 3.72 eV; (+2/+1) not settled; (+1/0) not settled. Not all of that study's levels are settled.", "At a charge of +4, it has 6 O at 1.95 to 2.15 Å. At a charge of +3, with one unpaired electron and 89% of the atoms' spin on one Ti, it has 6 O at 2.01 to 2.19 Å. At a charge of +2, it has 6 O at 1.96 to 2.29 Å.", "At a charge of +3, HSE06 leaves a force of 0.7 eV/Å, net of any in the perfect cell, on an atom, so that state might gain up to some tenths of an eV by relaxing.", "At a charge of +3 and +2 at least one starting structure didn't settle, or rearranged the whole cell, and is left out. Where Ti has a partly filled d or f shell, its levels are less sure, since its structures and spins come from semilocal functionals, and a hybrid too can misplace such a shell.", "The remaining notes are on the crystal's structure and ground state.", "The crystal's relaxation moved far from the starting structure."], "on_the_method": {"known_error": "This sort of defect wasn't checked systematically, but donors' levels deeper than 0.1 eV were 0.3 eV from measured ones on average, and anion vacancies' 0.5 eV."}}, "run_times": {"this_property": ["Our DFT code, r²SCAN single point (18 atoms, 36 k-points): 6 s on 4 vCPUs (AMD EPYC).", "Our DFT code, HSE06 single point with band energies (18 atoms, 30 k-points, bands at 3 k-points): 42 s on 16 vCPUs (AMD EPYC).", "Our DFT code, r²SCAN single point with band energies (18 atoms, 90 k-points, bands at 4 k-points): 39 s on 4 vCPUs (AMD EPYC 7R43).", "Our DFT code, r²SCAN DFPT Γ-point phonons, permittivity and Born charges with their ground state (18 atoms, 36 k-points, further k-points of its own for the field's response): 60 s on 16 vCPUs (Intel Xeon).", "pydefect, finite-size charge corrections, 14 runs: 1 to 3 s each on 4 vCPUs, summing to 32 s.", "Its runs, timed or not, include those on the perfect crystal, and the semilocal search for the defect's structures."]}}